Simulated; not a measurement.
{"material": "Zr₂Pd on GaN(000-1)", "family": "contacts to nitride semiconductors", "design": {"semiconductor": "GaN", "face": "(000-1)", "contact": "Zr2Pd"}, "name": "Zr₂Pd on GaN(000-1)", "semiconductor": "GaN", "semiconductor_face": "(000-1)", "contact": "Zr2Pd", "contact_structure": "relaxed from COD 1522408", "contact_space_group": "I4/mmm", "spin": "none, so any magnetic order is left out", "terminating_element": null, "segregated_element": null, "method": "Periodic cells of alternating semiconductor and contact, each with two interfaces and its own orientation of the contact, which takes the strain. The learned potential PET-MAD chose each cell's endings and arrangement. Our DFT code then relaxed all but the semiconductor's middle in r²SCAN (PAW, 480 eV). A barrier joins r²SCAN's Fermi level to the bulk's HSE06 band edges through the electrostatic potential in that middle, with spin–orbit coupling in the valence edge. It is the named face's, and the interface energy is the mean of that face's and the opposite one's. The interface energy is against the bulk semiconductor and the strained contact, whose strain energy is the learned potential's, at the chemical potentials given, which are in the middle of any range that is left free, and against the pure element for any added atoms. That with no reservoir has each cell at the potentials that favour it least, of those that the two crystals allow. A relaxation has settled once its forces are under 0.12 eV/Å and the next step promises under 0.03 eV, or once they are under 0.35 eV/Å and two steps have gained under 0.03 eV.", "check_against_measurements": {"summary": "This method failed its comparison with measurements on such contacts. Against published electron barriers of 13 contacts on GaN and AlN, it was 1.16 eV off (root mean square), though studies of n-type and p-type layers differ by more than that among themselves. Within one study, the difference between two contacts was 1.00 eV off, which is worse than the 0.42 eV of predicting none. AlGaN₂, BN, most compounds and interface energies are unchecked. That comparison came before the search was made to favour stoichiometric faces, and a rerun of most of its cases was still worse than predicting none. The calculated gaps of GaN and AlN are 3.15 and 5.61 eV, against a measured 3.43 (Liu et al., MRS Proceedings) and 6.02 (Physical Review B 82, 075208, 2010). So these values are this method's, and aren't known to be a real contact's.", "properties": {}}, "notes": ["on this polar face the barrier is rough, as the potential's slope in the semiconductor's middle is followed in a straight line to the face", "every interface is clean and at 0 K; the search lets the outer 3 to 4 Å of each crystal mix, which for a reactive metal can take up most or all of the contact, as that may be only 11 Å thick", "the search is short and can miss the lowest arrangement, and the barriers have no image lowering or band bending", "the k-mesh is shifted to leave out the zone's centre, so states at a band's very edge aren't sampled; a negative barrier means that the Fermi level lies in the band, and its size is rough", "VASP supplied the band edges' small steps from the k-mesh to the true extrema, and the spin–orbit shift", "in choosing the cells, any more or less N than a stoichiometric face has was priced at whichever end of the semiconductor's range of chemical potentials favours it least", "the search could add or remove outer atoms, so the element that meets the contact needn't be the one that usually ends this face"], "caution": "Some of these results are doubtful; see the notes after them.", "electron_barrier_eV": 0.38, "hole_barrier_eV": 2.77, "hse06_band_gap_eV": 3.15, "interface_energy_J_per_m2": -0.77, "interface_energy_with_no_reservoir_J_per_m2": 0.21, "values_are": "means over the cells", "cells_without_a_result": 0, "barrier_standard_error_eV": 0.27, "barrier_standard_error_is": "from the 0.27 eV by which such a contact's cells usually scatter", "chemical_potentials_against_the_elements_eV": {"Ga": -0.65, "N": -0.65, "Zr": -0.38, "Pd": -0.75}, "cells": [{"contact_face": "(101)", "contact_strains_percent": [-2.3, -4.3], "area_angstrom2": 70.4, "formula": "Ga64N72Pd12Zr33", "electron_barrier_eV": 0.38, "hole_barrier_eV": 2.77, "interface_energy_J_per_m2": -0.77, "rough_electron_barrier_at_the_opposite_face_eV": 0.99, "depth_of_the_deepest_atom_whose_bonding_differs_from_the_bulks_angstrom": 5.2, "k_mesh": [4, 2, 1], "largest_force_eV_per_angstrom": 0.085, "relaxation_settled": true, "thickest_mixed_layer_angstrom": 1.9, "contact_atoms": 45, "contact_atoms_over_3.6_angstrom_from_the_semiconductors": 19, "structure_from_the_learned_potential": {"lattice_angstrom": [[6.377, 0.0, 0.0], [0.0, 11.045, 0.0], [-2.078, 4.854, 34.546]], "species": ["Pd", "Pd", "Pd", "Pd", "Zr", "Zr", "Zr", "Zr", "N", "N", "Zr", "Zr", "N", "N", "Zr", "Zr", "N", "N", "N", "N", "Zr", "Zr", "Ga", "N", "N", "Ga", "Ga", "Ga", "N", "N", "N", "N", "N", "N", "Ga", "Ga", "Ga", "Ga", "Ga", "Ga", "Ga", "Ga", "Ga", "Ga", "Ga", "Ga", "N", "N", "N", "N", "N", "N", "N", "N", "Ga", "Ga", "Ga", "Ga", "Ga", "Ga", "Ga", "Ga", "N", "N", "N", "N", "N", "N", "N", "N", "Ga", "Ga", "Ga", "Ga", "Ga", "Ga", "Ga", "Ga", "N", "N", "N", "N", "N", "N", "N", "N", "Ga", "Ga", "Ga", "Ga", "Ga", "Ga", "Ga", "Ga", "N", "N", "N", "N", "N", "N", "N", "N", "Ga", "Ga", "Ga", "Ga", "Ga", "Ga", "Ga", "Ga", "N", "N", "N", "N", "N", "N", "N", "N", "Ga", "Ga", "Ga", "Ga", "Ga", "Ga", "Ga", "Ga", "N", "N", "N", "N", "N", "N", "N", "N", "Ga", "Ga", "Ga", "Ga", "Ga", "Ga", "Ga", "Ga", "N", "N", "N", "N", "N", "Zr", "Zr", "Zr", "N", "N", "Zr", "Zr", "Zr", "Zr", "N", "Pd", "Pd", "Pd", "Pd", "Zr", "Zr", "Zr", "Zr", "Zr", "Zr", "Zr", "Zr", "Pd", "Pd", "Pd", "Pd", "Zr", "Zr", "Zr", "Zr", "Zr", "Zr", "Zr", "Zr"], "cartesian_positions_angstrom": [[0.46, 0.247, -13.462], [3.689, 0.253, -13.459], [2.073, 6.174, -13.619], [5.244, 6.189, -13.637], [5.282, 2.596, -12.558], [2.078, 2.605, -12.552], [3.646, 8.243, -11.94], [0.467, 8.229, -12.001], [3.682, 1.406, -11.516], [6.883, 1.402, -11.525], [5.27, 10.955, -10.876], [2.076, 10.964, -10.878], [5.232, 6.852, -11.526], [2.054, 6.924, -11.218], [6.82, 5.257, -11.312], [3.664, 5.259, -11.307], [3.653, 9.59, -10.26], [6.835, 9.551, -10.335], [5.29, 3.772, -10.713], [2.08, 3.766, -10.719], [3.748, 2.664, -9.716], [6.944, 2.657, -9.625], [1.985, 6.777, -9.101], [3.532, 5.623, -9.091], [6.716, 5.805, -9.151], [0.317, 9.132, -8.376], [3.509, 9.276, -8.299], [5.068, 6.604, -8.634], [2.112, 1.032, -9.062], [5.368, 1.029, -9.099], [1.926, 8.232, -7.771], [5.062, 8.257, -7.684], [4.217, 2.846, -7.514], [1.303, 3.27, -7.586], [3.053, 4.456, -7.534], [0.164, 4.768, -7.535], [0.536, 0.498, -7.936], [3.772, 0.801, -7.826], [-0.079, 5.543, -5.376], [1.674, 8.243, -5.647], [0.064, 0.006, -5.495], [1.526, 2.806, -5.581], [3.14, 5.527, -5.467], [4.864, 8.268, -5.608], [3.248, -0.024, -5.478], [4.694, 2.776, -5.567], [4.728, 6.493, -4.85], [6.453, 9.19, -4.974], [4.833, 0.918, -4.902], [6.302, 3.642, -4.852], [1.556, 6.479, -4.859], [3.245, 9.174, -4.962], [1.651, 0.943, -4.928], [3.121, 3.646, -4.82], [4.783, 6.443, -2.917], [6.377, 9.204, -2.917], [4.783, 0.92, -2.917], [6.377, 3.682, -2.917], [1.594, 6.443, -2.917], [3.188, 9.204, -2.917], [1.594, 0.92, -2.917], [3.188, 3.682, -2.917], [0.0, 5.522, -2.277], [1.594, 8.284, -2.277], [0.0, 0.0, -2.277], [1.594, 2.761, -2.277], [3.188, 5.522, -2.277], [4.783, 8.284, -2.277], [3.188, 0.0, -2.277], [4.783, 2.761, -2.277], [0.0, 5.522, -0.32], [1.594, 8.284, -0.32], [0.0, 0.0, -0.32], [1.594, 2.761, -0.32], [3.188, 5.522, -0.32], [4.783, 8.284, -0.32], [3.188, 0.0, -0.32], [4.783, 2.761, -0.32], [4.783, 6.443, 0.32], [6.377, 9.204, 0.32], [4.783, 0.92, 0.32], [6.377, 3.682, 0.32], [1.594, 6.443, 0.32], [3.188, 9.204, 0.32], [1.594, 0.92, 0.32], [3.188, 3.682, 0.32], [4.783, 6.443, 2.277], [6.377, 9.204, 2.277], [4.783, 0.92, 2.277], [6.377, 3.682, 2.277], [1.594, 6.443, 2.277], [3.188, 9.204, 2.277], [1.594, 0.92, 2.277], [3.188, 3.682, 2.277], [0.0, 5.522, 2.917], [1.594, 8.284, 2.917], [0.0, 0.0, 2.917], [1.594, 2.761, 2.917], [3.188, 5.522, 2.917], [4.783, 8.284, 2.917], [3.188, 0.0, 2.917], [4.783, 2.761, 2.917], [0.002, 5.522, 4.856], [1.596, 8.285, 4.857], [0.005, 0.009, 4.858], [1.596, 2.763, 4.859], [3.189, 5.523, 4.856], [4.783, 8.284, 4.854], [3.184, 0.01, 4.858], [4.783, 2.766, 4.865], [4.784, 6.441, 5.508], [6.375, 9.212, 5.498], [4.783, 0.92, 5.517], [6.382, 3.682, 5.522], [1.595, 6.442, 5.508], [3.191, 9.214, 5.503], [1.593, 0.929, 5.545], [3.184, 3.683, 5.524], [6.372, 9.21, 7.421], [3.192, 9.215, 7.428], [1.598, 6.431, 7.44], [4.783, 6.424, 7.44], [4.78, 0.917, 7.443], [3.171, 3.693, 7.458], [0.018, 3.69, 7.456], [1.593, 0.95, 7.491], [1.594, 8.283, 8.039], [4.782, 8.266, 8.073], [-0.01, 0.005, 8.127], [3.192, 0.012, 8.133], [3.191, 5.523, 8.122], [4.784, 2.757, 8.063], [0.002, 5.522, 8.115], [1.594, 2.781, 8.19], [1.577, 8.385, 9.954], [4.788, 8.355, 10.001], [0.05, 10.947, 10.044], [3.146, 10.977, 10.059], [4.77, 2.791, 9.936], [3.166, 5.598, 10.055], [0.032, 5.592, 10.042], [1.592, 2.823, 10.159], [1.594, 6.518, 10.647], [4.804, 6.45, 10.773], [3.269, 3.728, 10.787], [6.289, 3.729, 10.801], [4.724, 1.122, 10.943], [4.765, 10.123, 12.152], [1.572, 10.04, 12.199], [4.759, 4.536, 12.292], [0.004, 8.604, 12.557], [3.136, 8.594, 12.588], [-0.027, 1.842, 12.38], [3.189, 1.872, 12.485], [1.638, 7.018, 12.768], [4.764, 7.32, 13.046], [3.252, 5.728, 13.151], [1.423, 3.196, 14.444], [4.932, 3.103, 14.561], [0.056, 8.998, 14.664], [3.105, 9.032, 14.669], [1.559, 0.267, 15.194], [3.193, 5.359, 15.167], [4.774, 0.188, 15.198], [-0.027, 5.482, 15.372], [1.588, 7.778, 16.603], [3.169, 2.343, 16.569], [4.764, 7.813, 16.578], [0.002, 2.379, 16.728], [1.645, 4.498, 17.517], [3.149, 10.064, 17.252], [4.711, 4.478, 17.502], [0.009, 10.061, 17.281], [1.59, 0.844, 18.742], [3.184, 6.37, 18.891], [4.757, 0.835, 18.735], [-0.015, 6.36, 18.871], [1.592, 8.943, 19.708], [3.176, 3.204, 19.85], [4.769, 8.951, 19.711], [-0.008, 3.191, 19.929]]}, "structure_relaxed_in_r2scan": {"lattice_angstrom": [[6.377, 0.0, 0.0], [0.0, 11.045, 0.0], [-2.122, 4.896, 34.673]], "species": ["Pd", "Pd", "Pd", "Pd", "Zr", "Zr", "Zr", "Zr", "N", "N", "Zr", "Zr", "N", "N", "Zr", "Zr", "N", "N", "N", "N", "Zr", "Zr", "Ga", "N", "N", "Ga", "Ga", "Ga", "N", "N", "N", "N", "N", "N", "Ga", "Ga", "Ga", "Ga", "Ga", "Ga", "Ga", "Ga", "Ga", "Ga", "Ga", "Ga", "N", "N", "N", "N", "N", "N", "N", "N", "Ga", "Ga", "Ga", "Ga", "Ga", "Ga", "Ga", "Ga", "N", "N", "N", "N", "N", "N", "N", "N", "Ga", "Ga", "Ga", "Ga", "Ga", "Ga", "Ga", "Ga", "N", "N", "N", "N", "N", "N", "N", "N", "Ga", "Ga", "Ga", "Ga", "Ga", "Ga", "Ga", "Ga", "N", "N", "N", "N", "N", "N", "N", "N", "Ga", "Ga", "Ga", "Ga", "Ga", "Ga", "Ga", "Ga", "N", "N", "N", "N", "N", "N", "N", "N", "Ga", "Ga", "Ga", "Ga", "Ga", "Ga", "Ga", "Ga", "N", "N", "N", "N", "N", "N", "N", "N", "Ga", "Ga", "Ga", "Ga", "Ga", "Ga", "Ga", "Ga", "N", "N", "N", "N", "N", "Zr", "Zr", "Zr", "N", "N", "Zr", "Zr", "Zr", "Zr", "N", "Pd", "Pd", "Pd", "Pd", "Zr", "Zr", "Zr", "Zr", "Zr", "Zr", "Zr", "Zr", "Pd", "Pd", "Pd", "Pd", "Zr", "Zr", "Zr", "Zr", "Zr", "Zr", "Zr", "Zr"], "cartesian_positions_angstrom": [[0.506, 0.096, -13.451], [3.739, -0.168, -13.256], [2.116, 6.134, -13.596], [5.25, 6.144, -13.597], [5.3, 2.46, -12.616], [2.115, 2.47, -12.616], [3.657, 8.153, -11.832], [0.47, 8.118, -12.124], [3.723, 1.287, -11.487], [6.906, 1.265, -11.488], [5.318, 10.902, -10.744], [2.106, 10.928, -10.781], [5.224, 6.776, -11.322], [2.061, 6.788, -11.286], [6.845, 5.113, -11.366], [3.66, 5.117, -11.38], [3.681, 9.496, -10.191], [6.916, 9.401, -10.566], [5.329, 3.667, -10.75], [2.1, 3.657, -10.757], [3.812, 2.639, -9.732], [7.015, 2.585, -9.597], [1.999, 6.626, -9.132], [3.55, 5.473, -9.149], [6.742, 5.659, -9.189], [0.339, 9.088, -8.487], [3.523, 9.051, -8.341], [5.092, 6.587, -9.026], [2.122, 0.975, -8.996], [5.331, 1.056, -9.063], [1.914, 8.129, -7.813], [5.097, 8.116, -7.769], [4.221, 2.848, -7.484], [1.336, 3.269, -7.583], [3.074, 4.428, -7.545], [0.163, 4.745, -7.549], [0.397, 0.314, -7.89], [3.724, 0.853, -7.755], [-0.076, 5.528, -5.406], [1.655, 8.239, -5.661], [0.045, 0.083, -5.533], [1.532, 2.796, -5.588], [3.141, 5.535, -5.493], [4.886, 8.239, -5.657], [3.245, -0.017, -5.465], [4.696, 2.782, -5.546], [4.736, 6.483, -4.845], [6.441, 9.208, -4.98], [4.809, 0.938, -4.84], [6.312, 3.636, -4.832], [1.553, 6.476, -4.853], [3.25, 9.158, -4.981], [1.662, 0.95, -4.869], [3.121, 3.662, -4.808], [4.783, 6.443, -2.917], [6.377, 9.204, -2.917], [4.783, 0.92, -2.917], [6.377, 3.682, -2.917], [1.594, 6.443, -2.917], [3.188, 9.204, -2.917], [1.594, 0.92, -2.917], [3.188, 3.682, -2.917], [0.0, 5.522, -2.277], [1.594, 8.284, -2.277], [0.0, 0.0, -2.277], [1.594, 2.761, -2.277], [3.188, 5.522, -2.277], [4.783, 8.284, -2.277], [3.188, 0.0, -2.277], [4.783, 2.761, -2.277], [0.0, 5.522, -0.32], [1.594, 8.284, -0.32], [0.0, 0.0, -0.32], [1.594, 2.761, -0.32], [3.188, 5.522, -0.32], [4.783, 8.284, -0.32], [3.188, 0.0, -0.32], [4.783, 2.761, -0.32], [4.783, 6.443, 0.32], [6.377, 9.204, 0.32], [4.783, 0.92, 0.32], [6.377, 3.682, 0.32], [1.594, 6.443, 0.32], [3.188, 9.204, 0.32], [1.594, 0.92, 0.32], [3.188, 3.682, 0.32], [4.783, 6.443, 2.277], [6.377, 9.204, 2.277], [4.783, 0.92, 2.277], [6.377, 3.682, 2.277], [1.594, 6.443, 2.277], [3.188, 9.204, 2.277], [1.594, 0.92, 2.277], [3.188, 3.682, 2.277], [0.0, 5.522, 2.917], [1.594, 8.284, 2.917], [0.0, 0.0, 2.917], [1.594, 2.761, 2.917], [3.188, 5.522, 2.917], [4.783, 8.284, 2.917], [3.188, 0.0, 2.917], [4.783, 2.761, 2.917], [0.001, 5.508, 4.869], [1.595, 8.275, 4.854], [0.002, 0.013, 4.868], [1.595, 2.763, 4.877], [3.191, 5.509, 4.867], [4.782, 8.275, 4.851], [3.184, 0.013, 4.868], [4.783, 2.76, 4.886], [4.784, 6.433, 5.498], [6.376, 9.208, 5.459], [4.781, 0.918, 5.53], [6.381, 3.673, 5.549], [1.597, 6.43, 5.491], [3.189, 9.208, 5.462], [1.593, 0.932, 5.541], [3.186, 3.675, 5.549], [6.373, 9.188, 7.386], [3.189, 9.186, 7.39], [1.602, 6.421, 7.436], [4.786, 6.428, 7.448], [4.779, 0.898, 7.486], [3.176, 3.68, 7.516], [0.019, 3.674, 7.518], [1.592, 0.949, 7.51], [1.592, 8.27, 7.984], [4.782, 8.275, 8.022], [0.005, -0.023, 8.091], [3.176, -0.024, 8.092], [3.196, 5.529, 8.121], [4.784, 2.734, 8.13], [0.005, 5.526, 8.107], [1.6, 2.768, 8.246], [1.569, 8.423, 9.931], [4.794, 8.442, 9.981], [0.082, 10.682, 9.994], [3.068, 10.681, 9.994], [4.772, 2.842, 10.042], [3.177, 5.687, 10.081], [0.038, 5.674, 10.054], [1.616, 2.907, 10.276], [1.598, 6.615, 10.664], [4.813, 6.563, 10.754], [3.285, 3.858, 10.814], [6.3, 3.843, 10.799], [4.734, 1.42, 11.377], [4.739, 10.307, 12.144], [1.556, 10.244, 12.272], [4.808, 4.698, 12.342], [0.017, 8.778, 12.584], [3.104, 8.786, 12.625], [0.02, 2.036, 12.506], [3.162, 2.067, 12.607], [1.638, 7.18, 12.797], [4.762, 7.486, 12.984], [3.264, 5.871, 13.143], [1.438, 3.3, 14.639], [4.877, 3.174, 14.655], [0.029, 9.108, 14.694], [3.117, 9.164, 14.71], [1.552, 0.407, 15.294], [3.183, 5.518, 15.15], [4.759, 0.26, 15.338], [-0.049, 5.634, 15.283], [1.585, 7.866, 16.661], [3.164, 2.417, 16.828], [4.744, 7.9, 16.706], [-0.036, 2.425, 16.903], [1.564, 4.679, 17.373], [3.13, 10.134, 17.276], [4.749, 4.675, 17.378], [0.009, 10.106, 17.28], [1.566, 0.724, 18.922], [3.155, 6.336, 18.964], [4.746, 0.724, 18.924], [-0.02, 6.357, 18.964], [1.578, 8.902, 19.819], [3.149, 3.196, 19.815], [4.764, 8.905, 19.844], [0.008, 3.2, 19.863]]}}], "notes_on_the_results": {"notes": ["in cell 1 one or more of the contact's atoms have at least four N neighbours, as in their nitride, which the mixed layer's thickness can miss; the barrier is that of this reacted interface", "in cell 1 the two interfaces together hold much more N than the semiconductor's formula gives, as the search could add and remove atoms; a real contact with less N to draw on could have another barrier", "in its cell the two crystals have mixed, so the interface isn't abrupt: the barrier there is that of the mixed layer found, and not of the contact's own crystal and face, and the interface energy includes the heat of that reaction, as far as this thin cell and short search let it go", "the search could add or remove atoms at the chemical potentials given, as if from a reservoir, and the interface energy includes what that gained; had the two crystals been their only source, with pure elements left over, the same cells would give 0.21 J/m², or less if those elements reacted in turn"]}, "run_times": ["structure search with the learned potential PET-MAD, 2 runs (181 to 191 atoms): 543 to 1,198 s each on 16 vCPUs (AMD EPYC, Intel Xeon).", "r²SCAN relaxation in our DFT code (181 atoms): 837 s on 16 vCPUs (Intel Xeon).", "r²SCAN single point in our DFT code (181 atoms): 1,010 s on 16 vCPUs (AMD EPYC)."]}